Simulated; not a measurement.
{"formula": "In4Sn3", "space_group": "P2_1/m", "property": "Bader charges", "method": {"name": "r²SCAN, with Bader's analysis of the density", "program": "our DFT code", "known_error": "In our tests on over 100 crystals, our DFT code's and VASP's mean charges of an element differed by 0.01 e in the median, and by about 0.3 e at most, in perchlorates, where our DFT code's match a calculation with all the electrons."}, "notes": ["Sites are numbered by element in the order of the structure's list, and are given only where an element's atoms differ by 0.05 e or more.", "A Bader charge is not an oxidation state: in a salt it's usually smaller, and in an alloy it also counts how the atoms share the space.", "Our own script averages the atoms' charges, and gives any maximum of the density on a bond between two like atoms of a non-metal or metalloid to those atoms.", "Electrons between the atoms, as in an electride, count as an atom's unless the density has a maximum there.", "The values leave out spin–orbit coupling.", "The remaining notes are on the crystal's structure and ground state.", "r²SCAN puts grey tin, the reference for Sn, about 0.1 eV per atom too far below white tin, the metal (against the real difference in Mehl et al., arXiv:2010.07168). So a metal's formation energy can be about 0.1 eV too high for each Sn atom, as our fit to measured intermetallics also finds, with a wide scatter. That changes its energy above the hull only where elemental Sn is a competing phase."], "structure": {"cell": {"a": 8.519, "b": 6.031, "c": 8.536, "beta": 119.78}, "sites": [["In", "2e", 0.0009, 0.25, 0.4967], ["In", "2e", 0.4269, 0.25, 0.7861], ["In", "2e", 0.5713, 0.25, 0.2133], ["In", "2e", 0.7156, 0.25, 0.644], ["Sn", "2e", 0.1428, 0.25, 0.9344], ["Sn", "2e", 0.2851, 0.25, 0.3531], ["Sn", "2e", 0.8611, 0.25, 0.0726]], "relaxed_in": "r²SCAN", "starting_structure": "a calculated one from the Alexandria database"}, "values": {"mean_charges_e": {"In": 0.07, "Sn": -0.1}, "charges_of_unlike_sites_e": {"In1": 0.06, "In2": 0.06, "In3": 0.05, "In4": 0.12, "Sn1": -0.07, "Sn2": -0.14, "Sn3": -0.08}, "mean_basin_volumes_Å3": {"In": 26.3, "Sn": 28.3}}, "ground_state": {"method": "r²SCAN", "program": "our DFT code", "energy_above_hull_meV_per_atom": 68, "magnetic_order": "none"}, "notes_on_the_results": {"notes": ["The remaining notes are on the crystal's structure and ground state.", "The crystal's relaxation began in space group P-1 with 14 atoms in the primitive cell, and ended within 0.03 Å of the higher symmetry of space group P2_1/m."]}, "run_times": {"this_property": ["Our DFT code, r²SCAN single point with Bader charges (14 atoms, 240 k-points): 31 s on 16 vCPUs (AMD EPYC)."]}}